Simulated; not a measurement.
{"material": "amorphous Sb₁₅Ge₁₁Te₇₄", "family": "selector and phase-change alloys", "design": {"base": "Te", "second": "Sb", "second_percent": 15, "third": "Ge", "third_percent": 11, "fourth": null, "fourth_percent": 0}, "nominal_atomic_percent": {"Ge": 11.0, "Sb": 15.0, "Te": 74.0}, "method": "One cell of this glass, which learned potentials quenched from the melt and DFT then relaxed. One cell's values scatter about the glass's. The melts were cooled under a load, which was chosen to bring six trial glasses near their measured densities. So fast a quench leaves more disorder than a real glass has, and the composition may really crystallise or unmix. The cells were relaxed in r²SCAN+rVV10 at one k-point, without spin, first by VASP and then more tightly by our DFT code, which moved this cell's atoms by up to 0.08 Å. The density, the neighbours, the spectrum and HSE06's levels are our DFT code's, of the cells as it left them. The moduli, the formation energy and any dielectric constant are VASP's, of the cells as VASP had left them. A cell counts as relaxed if no force is over 0.15 eV/Å. A learned potential proposes how the ions follow a strain or a field, and directions in which it slides are pinned. That can leave one cell's modulus a fifth too high. The moduli are Voigt's averages, an upper bound. Neighbours are counted within 0.4 Å of the sum of their covalent radii but not across four-membered rings, and their means are over the atoms. The mean bond length averages each kind of bond's median. The formation energy is from the elements' crystals and molecules, whose runs had their own cutoff and k-meshes, with no correction. The electrons' responses are plain r²SCAN's. The spectrum is our DFT code's, of independent electrons on a 2×2×2 mesh, with the empty bands raised by HSE06's shift. Tauc's line is fitted where α is 100,000 to 400,000 per cm. The index is at 1550 nm, from that spectrum alone. The index leaves out the defects' absorption, below the Tauc gap or under 0.25 eV in r²SCAN. A nearly gapless cell's index can be a fifth from the others'. In plain r²SCAN this cell's gap is 0.28 eV at Γ, but 0.17 eV on the spectrum's mesh, so a gap at Γ overstates its band gap.", "check_against_measurements": {"summary": "Against measurements on chalcogenide films and glasses, this method's mean error, and its root-mean-square error in a change, were: density 3% low and 4% (32 cases, and 1 with no value); Young's modulus 14% low and 20% (32 cases); index 7% high and 11% (18 cases); dielectric constant κ 4% high and 24% (8 cases, and 2 with no value); Tauc gap 22% low and 29% (27 cases). Over amorphous materials of all sorts, they were 1% high and 2% for 50 bond lengths, and 1% high and 13% for 53 coordination numbers. Between like materials the Tauc gap did no better than predicting no change. There were too few cases to judge dielectric constant κ. No formation energy or thermal conductivity was compared. The check didn't have our DFT code's relaxation, spectra and levels, so the errors with those are untested.", "properties": {"density": {"bar": "met", "least_change_taken_as_resolved": "10%"}, "Young's modulus": {"bar": "missed, with an error in a change of 20%, against a bar of 13% and 44% for predicting no change", "least_change_taken_as_resolved": "22%"}, "refractive index": {"bar": "missed, with an error in a change of 11%, against a bar of 3.5% and 22% for predicting no change", "least_change_taken_as_resolved": "13%"}, "mean bond length": {"bar": "missed, with an error in a change of 2.7% among films, against a bar of 2% and 22% for predicting no change", "least_change_taken_as_resolved": "4%"}, "mean coordination number": {"bar": "missed, with an error in a change of 13% (15% among films), against a bar of 10% and 69% for predicting no change", "least_change_taken_as_resolved": "17%"}}, "failed": {"Tauc gap, between like materials": "an error in a change of 29%, against a bar of 9% and 24% for predicting no change"}}, "atoms_in_the_cell": {"Ge": 11, "Sb": 14, "Te": 72}, "density_g_per_cm3": 5.689, "youngs_modulus_gpa": null, "mean_coordination": 2.557, "mean_bond_length_angstrom": 2.795, "formation_energy_ev_per_atom": 0.049, "refractive_index": 4.952, "tauc_gap_ev": 0.502, "bulk_modulus_gpa": null, "shear_modulus_gpa": null, "hse06_gap_between_levels_at_gamma_ev": 0.455, "failures": ["It gave no response to a field. As VASP had left it, its gap in r²SCAN is under 0.25 eV, which is too narrow for a finite field."], "structure_from_the_learned_potential": {"cubic_cell_side_angstrom": 14.847, "positions_angstrom": {"Ge": [[14.709, 9.831, 3.897], [8.13, 8.928, 11.442], [0.772, 3.542, 14.244], [6.116, 0.734, 6.881], [7.118, 6.473, 1.432], [6.103, 9.839, 2.197], [0.749, 1.367, 2.379], [4.024, 9.455, 11.027], [0.428, 13.117, 14.234], [4.943, 10.24, 4.445], [4.141, 13.146, 1.102]], "Sb": [[11.221, 5.796, 7.003], [6.38, 5.713, 10.644], [1.12, 14.809, 5.895], [6.292, 14.308, 2.912], [12.444, 0.416, 0.419], [13.012, 13.268, 10.929], [3.205, 7.679, 3.874], [6.74, 1.12, 10.817], [0.892, 6.589, 11.997], [11.963, 4.373, 13.943], [13.867, 9.637, 7.422], [12.514, 13.194, 4.217], [5.585, 11.822, 8.075], [11.097, 3.418, 3.89]], "Te": [[9.306, 6.634, 10.925], [10.547, 0.031, 2.769], [0.139, 11.792, 5.611], [8.249, 7.423, 8.009], [2.297, 1.492, 0.041], [5.823, 8.317, 12.555], [10.474, 1.888, 13.682], [11.587, 12.527, 14.825], [3.082, 11.809, 3.198], [10.696, 12.947, 6.459], [11.735, 11.166, 9.065], [2.942, 1.067, 3.973], [11.451, 4.19, 9.436], [7.74, 14.154, 12.715], [14.476, 0.327, 12.851], [8.523, 13.126, 1.571], [6.232, 1.202, 0.467], [0.763, 12.892, 9.81], [6.185, 11.539, 0.18], [4.409, 3.102, 1.458], [1.919, 5.193, 3.039], [1.071, 5.467, 7.641], [10.469, 1.665, 8.877], [6.871, 8.145, 5.56], [10.472, 5.2, 1.783], [13.676, 11.174, 13.529], [11.418, 8.739, 5.44], [4.762, 7.719, 1.26], [3.461, 4.972, 10.103], [13.464, 7.468, 13.681], [9.218, 10.794, 5.374], [4.819, 6.21, 5.723], [1.922, 1.512, 8.162], [0.063, 13.612, 1.956], [13.703, 3.614, 1.216], [7.635, 3.894, 8.709], [8.345, 6.164, 13.915], [9.139, 4.391, 5.674], [4.719, 11.941, 10.797], [14.195, 3.661, 12.055], [7.616, 14.306, 8.616], [10.221, 8.578, 0.202], [7.578, 1.207, 4.744], [6.772, 4.381, 2.975], [9.437, 12.748, 10.979], [4.069, 13.943, 6.863], [12.824, 0.171, 8.632], [4.103, 8.133, 8.736], [11.918, 9.003, 10.854], [2.38, 5.584, 14.163], [4.013, 0.427, 11.017], [6.502, 4.201, 13.02], [0.686, 10.168, 9.708], [3.332, 10.23, 7.089], [13.526, 1.0, 4.913], [14.433, 7.216, 1.373], [5.153, 2.937, 7.892], [2.104, 9.115, 12.814], [6.671, 12.209, 5.1], [2.817, 12.369, 13.753], [1.3, 9.577, 1.74], [8.525, 8.528, 2.48], [8.186, 10.042, 9.088], [9.521, 10.571, 12.982], [12.216, 10.023, 3.117], [14.553, 3.144, 8.383], [0.432, 7.824, 5.475], [8.594, 2.996, 1.138], [2.25, 3.804, 5.444], [3.439, 2.965, 12.015], [13.453, 7.235, 9.256], [13.127, 4.865, 5.145]]}}, "structure_relaxed_by_dft": {"cubic_cell_side_angstrom": 15.056, "positions_angstrom": {"Ge": [[14.879, 9.515, 4.153], [8.084, 9.209, 11.474], [0.831, 3.667, 14.377], [6.273, 0.835, 6.917], [7.216, 6.65, 1.458], [6.082, 9.909, 2.401], [0.785, 1.42, 2.216], [4.04, 9.606, 11.082], [0.54, 13.382, 14.391], [4.927, 10.659, 4.581], [4.076, 13.338, 1.199]], "Sb": [[11.266, 5.863, 7.493], [6.65, 5.736, 10.925], [1.181, 14.644, 5.674], [6.453, 14.502, 2.884], [12.681, 0.546, 0.199], [13.218, 13.481, 11.043], [3.245, 7.565, 4.052], [6.77, 1.111, 10.952], [0.905, 6.714, 12.087], [12.263, 4.53, 13.967], [14.054, 9.642, 7.785], [12.441, 13.526, 4.114], [5.609, 12.085, 8.113], [11.475, 3.66, 4.198]], "Te": [[9.296, 6.916, 10.942], [10.705, 0.348, 2.735], [14.664, 11.643, 5.66], [8.154, 7.554, 8.032], [2.434, 1.647, 0.002], [5.851, 8.523, 12.64], [10.735, 2.047, 13.79], [11.684, 12.935, 14.743], [2.986, 12.033, 3.364], [10.834, 13.189, 6.473], [11.908, 11.285, 9.184], [2.905, 1.101, 3.943], [11.494, 4.08, 9.834], [7.729, 14.268, 12.801], [14.747, 0.394, 12.997], [8.865, 13.507, 1.74], [6.379, 1.33, 0.509], [0.725, 13.093, 9.87], [6.242, 11.738, 0.548], [4.564, 3.224, 1.447], [1.91, 5.202, 3.281], [1.077, 5.164, 8.036], [10.547, 1.615, 9.086], [6.79, 8.266, 5.608], [10.754, 5.297, 1.967], [13.864, 11.553, 13.694], [11.474, 8.776, 5.772], [4.835, 7.776, 1.337], [3.316, 5.185, 9.843], [13.791, 7.608, 13.802], [9.63, 10.899, 5.463], [5.033, 6.106, 5.704], [1.773, 1.23, 7.974], [0.145, 13.839, 1.898], [13.934, 3.761, 1.116], [7.87, 3.949, 8.934], [8.583, 6.51, 14.235], [9.374, 4.392, 5.921], [4.563, 12.15, 10.776], [14.416, 3.737, 12.187], [7.693, 14.561, 8.708], [10.157, 9.072, 0.441], [7.617, 1.279, 4.715], [7.04, 4.483, 2.938], [9.353, 12.875, 11.012], [4.186, 14.309, 6.866], [12.931, 0.17, 8.68], [4.063, 8.328, 8.76], [11.949, 9.137, 11.045], [2.505, 5.653, 14.176], [4.003, 0.584, 11.035], [7.021, 4.307, 13.302], [0.747, 10.373, 9.94], [3.347, 10.46, 7.104], [13.792, 0.839, 4.913], [14.906, 7.287, 1.222], [5.428, 3.112, 7.875], [2.247, 9.153, 12.968], [6.855, 12.35, 5.08], [2.898, 12.515, 13.947], [1.302, 9.658, 1.949], [8.538, 8.66, 2.696], [8.142, 10.228, 9.06], [9.489, 10.801, 13.06], [12.64, 8.482, 3.272], [14.581, 2.75, 8.608], [0.876, 7.923, 5.968], [8.918, 3.2, 1.189], [2.188, 3.509, 5.607], [3.41, 3.173, 11.848], [13.537, 7.253, 9.706], [13.323, 5.235, 5.614]]}}, "structure_as_vasp_had_left_it": {"cubic_cell_side_angstrom": 15.061, "positions_angstrom": {"Ge": [[14.879, 9.528, 4.147], [8.076, 9.236, 11.482], [0.833, 3.651, 14.388], [6.284, 0.841, 6.914], [7.225, 6.648, 1.451], [6.097, 9.923, 2.39], [0.789, 1.405, 2.224], [4.019, 9.608, 11.097], [0.547, 13.376, 14.394], [4.946, 10.636, 4.589], [4.08, 13.339, 1.206]], "Sb": [[11.276, 5.887, 7.465], [6.633, 5.757, 10.922], [1.195, 14.637, 5.68], [6.458, 14.517, 2.858], [12.681, 0.521, 0.22], [13.22, 13.495, 11.064], [3.257, 7.587, 4.037], [6.759, 1.126, 10.948], [0.88, 6.7, 12.091], [12.262, 4.523, 14.002], [14.05, 9.642, 7.773], [12.465, 13.507, 4.134], [5.617, 12.09, 8.123], [11.49, 3.647, 4.183]], "Te": [[9.29, 6.937, 10.949], [10.722, 0.323, 2.74], [14.698, 11.654, 5.67], [8.186, 7.557, 8.043], [2.445, 1.637, 0.008], [5.844, 8.523, 12.65], [10.721, 2.029, 13.818], [11.701, 12.893, 14.778], [2.996, 12.009, 3.367], [10.856, 13.212, 6.51], [11.904, 11.294, 9.193], [2.918, 1.094, 3.949], [11.51, 4.112, 9.823], [7.726, 14.291, 12.807], [14.758, 0.39, 13.002], [8.873, 13.49, 1.73], [6.376, 1.339, 0.491], [0.723, 13.108, 9.869], [6.257, 11.748, 0.526], [4.568, 3.237, 1.468], [1.945, 5.198, 3.288], [1.062, 5.172, 8.018], [10.52, 1.644, 9.11], [6.82, 8.289, 5.602], [10.753, 5.29, 1.957], [13.881, 11.546, 13.664], [11.464, 8.808, 5.764], [4.839, 7.783, 1.332], [3.295, 5.181, 9.843], [13.767, 7.586, 13.832], [9.607, 10.943, 5.476], [5.051, 6.141, 5.709], [1.753, 1.25, 7.977], [0.142, 13.823, 1.902], [13.947, 3.726, 1.137], [7.89, 3.97, 8.932], [8.596, 6.492, 14.225], [9.387, 4.383, 5.917], [4.578, 12.152, 10.797], [14.412, 3.722, 12.2], [7.699, 14.565, 8.71], [10.17, 9.032, 0.407], [7.635, 1.278, 4.707], [7.039, 4.488, 2.945], [9.373, 12.904, 11.023], [4.184, 14.331, 6.891], [12.908, 0.186, 8.681], [4.075, 8.32, 8.775], [11.96, 9.142, 11.064], [2.496, 5.652, 14.184], [3.992, 0.574, 11.053], [6.994, 4.304, 13.289], [0.757, 10.383, 9.921], [3.357, 10.451, 7.114], [13.807, 0.832, 4.907], [14.909, 7.264, 1.239], [5.443, 3.127, 7.87], [2.21, 9.158, 12.977], [6.842, 12.378, 5.086], [2.906, 12.499, 13.958], [1.304, 9.645, 1.941], [8.552, 8.664, 2.686], [8.145, 10.241, 9.057], [9.509, 10.82, 13.06], [12.618, 8.554, 3.258], [14.538, 2.75, 8.601], [0.86, 7.919, 5.959], [8.918, 3.182, 1.181], [2.186, 3.502, 5.643], [3.4, 3.171, 11.859], [13.542, 7.254, 9.705], [13.336, 5.268, 5.567]]}}, "notes_on_the_results": {"why_null": "Values of youngs_modulus_gpa, bulk_modulus_gpa and shear_modulus_gpa that aren't known to be sound are left out."}, "run_times": ["melt and quench on a learned NEP in LAMMPS, and an anneal on PET-MAD-S 1.6, 6 runs (97 to 103 atoms): 865 to 1,026 s each on 4 vCPUs (AMD EPYC).", "r²SCAN+rVV10 relaxation in our DFT code, 6 runs (97 to 103 atoms): 92 to 551 s each on 8 vCPUs (AMD EPYC, Intel Xeon).", "r²SCAN optical spectrum and HSE06 levels in our DFT code, 6 runs (97 to 103 atoms): 127 to 366 s each on 16 vCPUs (AMD EPYC, Intel Xeon)."]}